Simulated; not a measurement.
{"formula": "Na2BiSnCl8", "space_group": "P2/m", "property": "band gap", "method": {"name": "HSE06, without phonons or spin–orbit coupling, but for the values that name the coupling", "program": "dft", "known_error": "We have no test on such magnets, and in our tests on 44 magnetic insulators of 3d metals HSE06 missed the measured gap by 0.7 eV on average."}, "notes": ["Whether the gap is direct is judged in the zone of the magnetic cell, which is twice as large as the crystal's primitive cell and folds its bands.", "That is with the moments along c, and is only an estimate, since a magnet's band edges may be other states in the two methods.", "The remaining notes are on the crystal's structure and ground state.", "r²SCAN+rVV10 can choose the wrong magnetic order, or give one to a crystal that really has none."], "structure": {"cell": {"a": 6.181, "b": 8.138, "c": 6.447, "beta": 92.9}, "sites": [["Na", "2i", 0, 0.2524, 0], ["Bi", "1g", 0.5, 0, 0.5], ["Sn", "1h", 0.5, 0.5, 0.5], ["Cl", "2m", 0.2429, 0, 0.1561], ["Cl", "2n", 0.2533, 0.5, 0.1697], ["Cl", "4o", 0.2635, 0.2569, 0.6523]], "relaxed_in": "r²SCAN+rVV10", "starting_structure": "a calculated one from the Alexandria database"}, "values": {"band_gap_eV": 1.02, "gap_type": "indirect", "least_direct_gap_eV": 1.06, "band_gap_with_spin_orbit_eV": 1.02, "sizes_of_the_largest_moments_within_atomic_spheres_μB": {"Sn": 0.25, "Cl": 0.12}}, "ground_state": {"method": "r²SCAN+rVV10", "program": "dft", "energy_above_hull_meV_per_atom": 82, "band_gap_eV": 0.43, "band_gap_with_spin_orbit_eV": 0.43, "magnetic_order": "antiferromagnetic"}, "notes_on_the_results": {"notes": ["Spin–orbit coupling doesn't change the gap in r²SCAN+rVV10 on this structure, and so is taken not to change HSE06's.", "The coupling changes the ground state's gap by at most a third, and on average narrows its direct gaps by under a third of the least one, so the bands are taken not to be inverted by it."]}, "run_times": {"this_property": ["HSE06 single point with band energies (24 atoms, 12 k-points, bands at 9 k-points, spin-polarised): 71 s on 32 vCPUs (Intel Xeon)."]}}